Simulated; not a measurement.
{"film": "amorphous LaAlO₃", "guest": "Ba", "charge": "+2", "method": "Plane-wave PAW DFT in our DFT code, at Γ, in fixed periodic cells with one added atom of the guest. Many starts were proposed by a learned potential, and r²SCAN found every structure here, with a cutoff of 330 eV, coarse grids and a held total spin. Energies are single points at those structures, with a free spin and the program's search for lower electronic states, in r²SCAN, r²SCAN+rVV10 and PBEsol at 570 eV, and in HSE06 and DD-PBE0 at 510 eV. (The cutoffs are smooth, and the program's warnings quote their upper ends, 10% higher.) Another method may prefer another site, spin or path than r²SCAN's. DD-PBE0 is PBE0 with 1/ε∞ of exact exchange, here 0.29. A full shell with a wide gap was tested for a magnetic state only in r²SCAN. There is no spin–orbit coupling, and no thermal or zero-point term. A cell's highest filled and lowest empty Kohn–Sham levels are given where they lie at the guest, shifted for its images, which can put them outside the gap.", "cells": "The film is modelled by 6 periodic cells, with no surface, which were chosen from 8 for a low energy and a wide gap. First the learned potential PET-MAD-S 1.6 quenched them from the melt at a median rate of about 60 K/ps, with springs to keep hot anions from pairing. r²SCAN, in an earlier build of our DFT code, then aged each by keeping whichever of over 100 local disturbances lowered it, and r²SCAN+rVV10 relaxed it to zero stress. This record uses 2 of them.", "check_against_measurements": "This film and charge haven't been checked. In the method's main check, which it missed, singly charged ions' barriers in SiO₂ and As₂Se₃ were about a quarter too low. Six looser comparisons were from 56% too low to 31% too high, and four disputed or doubtful measurements were missed by factors of 2 to 9.", "known_errors": "Cells' barriers scatter by a median 21% of their mean. A missed chain leaves a barrier too high, and a missed site too low. Searched twice as hard from another seed, 11 barriers under 2.8 eV moved by a mean of 7% (37% at worst). Higher ones are usually too high: 11 moved by a mean of 12% (39% at worst), mostly downwards. The RPA, at r²SCAN's structures, differed from 113 full shells' barriers by a mean of 4%, and VASP's r²SCAN from 14 barriers by 1%. In cells four times as large, 9 barriers at charge +1 moved by a mean of 1.4%, and 3 other saddles weren't found again. Real films have rarer and deeper traps, and other defects, than a few small cells do.", "film_alone": {"atoms_in_a_cell": {"Al": 21, "La": 21, "O": 63}, "density_g_per_cm3": 4.99, "r²SCAN_permittivity_at_Γ_as_a_median_of_three_cells": {"static": 16.14, "optical": 3.48}, "gap_at_Γ_eV": {"r²SCAN": 4.15, "r²SCAN+rVV10": 4.06, "PBEsol": 3.61, "HSE06": 5.2, "DD-PBE0": 6.3}}, "definitions": "A cell's barrier is the highest top on the lowest chain of hops found that takes the guest from its lowest site to a site at least 10 Å away, and counts from the lowest site. The search, in r²SCAN, pulled the guest from the low sites in many directions, ran elastic bands between some of them, converged the saddles that mattered, and relaxed to both sides of each. The other methods were run only at the first site and r²SCAN's one or two highest tops, so they can miss their own highest. It's that atom's own barrier, with no field and no other defect. The charge is the whole cell's, and the barrier has no correction for its images. The film's strain energy is that of its atoms as they stand, with the guest taken away, over the untouched film. Its lasting change compares the last site with the first, each emptied and relaxed. Two of the film's atoms count as bonded up to 0.33 Å over their covalent radii's sum, unless both are Si, Ge, B or P and they share two or more N, O or C neighbours. A bond is listed as broken or made only if their distance also changes by over 0.5 Å, and a metal's contacts with metals, Si or Ge aren't listed.", "this_charge's_mean_energy_over_the_stablest_at_mid-gap_eV": {"r²SCAN": 0.0, "HSE06": 0.0}, "mean_barrier_eV": {"r²SCAN": 4.12, "r²SCAN+rVV10": 4.16, "PBEsol": 3.72, "HSE06": 3.98, "DD-PBE0": 4.02}, "methods_spread_percent_of_r²SCAN's": 11, "methods_agree_on_the_cells'_order": true, "rates": {"about": "log₁₀ of the rate a second of such a move, from each method's mean barrier, with an assumed prefactor of 10¹³ a second, no field, and the film and the charge unchanged. An error of 0.2 eV is 1.5 powers of ten at 400 °C.", "100 °C": {"r²SCAN": -42.6, "r²SCAN+rVV10": -43.2, "PBEsol": -37.2, "HSE06": -40.8, "DD-PBE0": -41.3, "r²SCAN's_slowest_and_fastest_cells": [-44.5, -40.9]}, "400 °C": {"r²SCAN": -17.8, "r²SCAN+rVV10": -18.1, "PBEsol": -14.9, "HSE06": -16.8, "DD-PBE0": -17.1, "r²SCAN's_slowest_and_fastest_cells": [-18.9, -16.9]}}, "by_cell": {"cell 1": {"search": "16 paths that a learned potential proposed, 284 pulls and 10 bands met 152 sites and 56 converged saddles, in 19,034 force calls, of which the last 5,059 gained little or nothing. It had gone on from a lower site that was found after it first ended.", "barrier_eV": {"r²SCAN": 4.26, "r²SCAN+rVV10": 4.31, "PBEsol": 3.75, "HSE06": 4.01, "DD-PBE0": 4.04}, "r²SCAN": {"lowest_site": {"film's_bonds_changed": {"broken": {"Al–O": 2, "La–O": 12}, "made": {"Al–O": 1, "La–O": 15}}, "neighbours_Å": "O 2.43, O 2.58, O 2.71, O 2.72, O 2.95, O 2.96, O 3.11, O 3.21, O 3.36", "guest's_Bader_charge_e": 1.54, "cell's_moment_μB": 0, "film's_strain_energy_eV": 2.43, "atoms_within_3.6_Å_of_the_guest_xyz": "O -0.90 -1.87 -1.27; O -0.07 -0.60 2.51; O -1.30 1.03 -2.15; O -1.24 1.98 1.38; O 1.58 -2.35 0.84; O 0.66 2.64 -1.17; O -3.11 -0.05 0.01; Al 1.41 -1.54 2.39; O 1.65 0.87 -2.60; Al 0.15 1.85 -2.68; O 2.85 1.76 0.15; La 0.86 2.39 2.20; O 2.63 -0.27 2.13; La 0.53 -1.51 -3.21"}, "highest_top": {"distance_from_the_lowest_site_Å": 4.5, "film's_bonds_changed_since_then": {"broken": {"Al–O": 4, "La–O": 21}, "made": {"Al–O": 5, "La–O": 17}}, "neighbours_Å": "O 2.27, O 2.53, O 2.71, O 2.76, O 2.77, Al 2.79, O 2.92, La 3.18, La 3.18, O 3.22", "guest's_Bader_charge_e": 1.5, "cell's_moment_μB": 0, "film's_strain_energy_eV": 5.57, "atoms_within_3.6_Å_of_the_guest_xyz": "O -1.11 0.44 1.94; O 1.71 1.87 -0.05; O -1.75 -0.77 -1.93; O -0.25 -2.74 0.17; O 2.64 -0.85 0.01; Al 2.56 0.54 -0.98; O 1.64 0.10 -2.42; La 0.21 -2.11 -2.37; La -3.03 -0.84 0.51; Al 0.83 2.86 1.15; O -0.97 2.07 -2.27; Al -1.89 0.73 -2.85; Al -0.33 1.05 3.35; Al -0.43 -2.94 1.91; O -3.26 1.39 -0.18; O -0.79 3.40 0.77"}, "hops": [{"top_eV": 3.24, "neighbours_at_the_top_Å": "O 2.40, O 2.51, O 2.55, O 2.65, O 2.74, O 2.94", "next_site_eV": 1.69, "neighbours_there_Å": "O 2.49, O 2.61, O 2.61, O 2.62, O 2.69, O 2.72, O 2.75, O 3.01, La 3.18", "guest_moves_Å": 3.6, "film's_largest_move_Å": 2.9, "lesser_sites_passed": 4}, {"top_eV": 4.26, "neighbours_at_the_top_Å": "O 2.27, O 2.53, O 2.71, O 2.76, O 2.77, Al 2.79, O 2.92, La 3.18, La 3.18, O 3.22", "next_site_eV": 1.29, "neighbours_there_Å": "O 2.54, O 2.65, O 2.66, O 2.69, O 2.75, O 2.84, Al 2.91, O 2.97, O 3.08, O 3.27", "guest_moves_Å": 3.9, "film's_largest_move_Å": 2.2, "lesser_sites_passed": 2}, {"top_eV": 2.23, "neighbours_at_the_top_Å": "O 2.55, O 2.60, O 2.62, O 2.72, O 2.75, O 2.75, O 2.80, O 2.91, O 3.18", "next_site_eV": 0.88, "neighbours_there_Å": "O 2.61, O 2.67, O 2.68, O 2.69, O 2.70, O 2.72, O 2.73, O 2.82, O 3.25", "guest_moves_Å": 0.6, "film's_largest_move_Å": 1.2, "lesser_sites_passed": 1}, {"top_eV": 2.28, "neighbours_at_the_top_Å": "O 2.47, O 2.53, O 2.66, O 2.68, O 2.69, O 2.88, O 2.89, O 2.94", "next_site_eV": 1.6, "neighbours_there_Å": "O 2.44, O 2.54, O 2.62, O 2.63, O 2.69, O 2.96, O 3.03, O 3.22", "guest_moves_Å": 1.3, "film's_largest_move_Å": 1.4}, {"top_eV": 3.88, "neighbours_at_the_top_Å": "O 2.39, O 2.59, O 2.60, O 2.62, O 2.64, La 2.96, O 3.01, O 3.16, O 3.40", "next_site_eV": 2.68, "neighbours_there_Å": "O 2.56, O 2.61, O 2.64, O 2.73, O 2.82, O 2.88, O 2.92, La 3.14, O 3.37, O 3.38", "guest_moves_Å": 2.8, "film's_largest_move_Å": 2.0}, {"top_eV": 3.43, "neighbours_at_the_top_Å": "O 2.34, O 2.60, O 2.81, O 2.84, O 2.84, O 2.89, O 2.94, La 2.98, O 3.40", "next_site_eV": 3.08, "neighbours_there_Å": "O 2.42, O 2.46, O 2.49, O 2.58, O 2.73, O 3.03, La 3.10, La 3.20, O 3.39", "guest_moves_Å": 2.7, "film's_largest_move_Å": 1.9}], "film's_bonds_changed_at_the_end": {"broken": {"Al–O": 1, "La–O": 18}, "made": {"Al–O": 2, "La–O": 13}}, "lasting_change_in_the_film_eV": -0.4}}, "cell 2": {"search": "6 paths that a learned potential proposed, 325 pulls and 17 bands met 133 sites and 38 converged saddles, in 21,095 force calls, of which the last 4,452 gained little or nothing.", "barrier_eV": {"r²SCAN": 3.99, "r²SCAN+rVV10": 4.0, "PBEsol": 3.69, "HSE06": 3.94, "DD-PBE0": 4.0}, "r²SCAN": {"lowest_site": {"film's_bonds_changed": {"broken": {"Al–O": 4, "La–O": 17}, "made": {"Al–O": 5, "La–O": 16}}, "neighbours_Å": "O 2.46, O 2.62, O 2.63, O 2.93, O 2.97, O 2.97, O 3.15", "guest's_Bader_charge_e": 1.6, "cell's_moment_μB": 0, "film's_strain_energy_eV": 2.81, "atoms_within_3.6_Å_of_the_guest_xyz": "O -0.98 -2.25 0.10; O 2.54 0.14 0.64; O -0.94 1.79 -1.68; O -0.51 -0.80 2.77; O -2.73 0.48 1.06; O 1.49 0.81 -2.44; O 1.16 1.71 2.38; Al 0.57 2.25 -2.41; Al 0.25 0.66 3.40; Al -2.25 1.88 1.95; Al 2.72 1.59 1.66; O -1.56 3.12 0.87"}, "highest_top": {"distance_from_the_lowest_site_Å": 2.3, "film's_bonds_changed_since_then": {"broken": {"Al–O": 2, "La–O": 12}, "made": {"Al–O": 1, "La–O": 10}}, "neighbours_Å": "O 2.43, O 2.47, O 2.72, O 2.79, O 2.94, O 2.95, O 2.97, La 3.04, La 3.28", "guest's_Bader_charge_e": 1.53, "cell's_moment_μB": 0, "film's_strain_energy_eV": 4.21, "atoms_within_3.6_Å_of_the_guest_xyz": "O 0.54 -1.54 1.80; O -0.54 -0.38 -2.38; O 0.98 2.53 0.14; O -1.24 -2.46 -0.48; O 2.86 -0.70 0.14; Al -1.86 -1.37 -1.82; O -1.14 1.15 2.47; O -2.78 -0.07 -1.04; La 2.26 0.94 1.81; Al -0.68 -2.69 1.29; La -1.50 2.25 -1.85"}, "hops": [{"top_eV": 3.82, "top_is": "the highest point of a pull or a band, as no saddle converged", "neighbours_at_the_top_Å": "O 2.35, O 2.44, O 2.45, O 2.46, O 2.71, La 3.00, O 3.31", "next_site_eV": 0.17, "neighbours_there_Å": "O 2.46, O 2.58, O 2.65, O 2.84, O 2.93, O 3.12, O 3.32, O 3.32", "guest_moves_Å": 0.3, "film's_largest_move_Å": 1.7, "lesser_sites_passed": 2}, {"top_eV": 3.99, "neighbours_at_the_top_Å": "O 2.43, O 2.47, O 2.72, O 2.79, O 2.94, O 2.95, O 2.97, La 3.04, La 3.28", "next_site_eV": 0.5, "neighbours_there_Å": "O 2.52, O 2.60, O 2.67, O 2.74, O 2.77, O 2.81, O 2.82, O 3.08, O 3.27", "guest_moves_Å": 4.0, "film's_largest_move_Å": 3.9, "lesser_sites_passed": 4}, {"top_eV": 3.45, "neighbours_at_the_top_Å": "O 2.49, O 2.58, O 2.61, O 2.67, O 2.71, O 2.77, O 3.31", "next_site_eV": 1.77, "neighbours_there_Å": "O 2.39, O 2.57, O 2.64, O 2.71, O 2.76, O 2.80, O 3.28, La 3.38", "guest_moves_Å": 3.8, "film's_largest_move_Å": 2.5, "lesser_sites_passed": 8}, {"top_eV": 2.9, "neighbours_at_the_top_Å": "O 2.36, O 2.56, O 2.62, O 2.77, O 2.81, O 2.99, O 3.12, La 3.37", "next_site_eV": 1.86, "neighbours_there_Å": "O 2.36, O 2.63, O 2.67, O 2.82, O 2.89, O 2.98, O 3.13, O 3.16, La 3.28", "guest_moves_Å": 0.3, "film's_largest_move_Å": 1.5, "lesser_sites_passed": 1}, {"top_eV": 3.85, "neighbours_at_the_top_Å": "O 2.37, O 2.54, O 2.63, O 2.93, La 3.15, O 3.16, O 3.19, O 3.20, O 3.26", "next_site_eV": 1.53, "neighbours_there_Å": "O 2.58, O 2.63, O 2.64, O 2.73, O 2.81, O 2.90, O 3.05, O 3.33", "guest_moves_Å": 3.6, "film's_largest_move_Å": 3.3, "lesser_sites_passed": 7}, {"top_eV": 3.79, "neighbours_at_the_top_Å": "O 2.48, O 2.62, O 2.69, O 2.77, O 3.11, La 3.44", "next_site_eV": 2.9, "neighbours_there_Å": "O 2.50, O 2.63, O 2.63, O 2.73, O 2.83, O 2.84, O 3.02, O 3.15, O 3.17, La 3.32", "guest_moves_Å": 3.5, "film's_largest_move_Å": 2.5, "lesser_sites_passed": 1}], "film's_bonds_changed_at_the_end": {"broken": {"Al–O": 5, "La–O": 23}, "made": {"Al–O": 5, "La–O": 18}}, "lasting_change_in_the_film_eV": -1.15}}}, "run_times": ["further relaxations at one charge, in r²SCAN at the searches' cutoff, in our DFT code, 2 runs (106 atoms): 85 to 93 s each on one H100.", "a stretch of the search for hops, in r²SCAN at the searches' cutoff, in our DFT code, 7 runs (106 atoms): 309 to 1,225 s each on one H100.", "searches for saddles and their ends with a learned potential, and not DFT, 6 runs (106 atoms): 476 to 626 s each on one shared H100.", "saddles from proposed paths, in r²SCAN at the searches' cutoff, in our DFT code, 3 runs (106 atoms): 134 to 226 s each on one H100.", "relaxations of the film with the guest taken out, in r²SCAN at the searches' cutoff, in our DFT code, 3 runs (105 atoms): 273 to 653 s each on 4 vCPUs (AMD EPYC 9755).", "single points in r²SCAN, with the search for lower states, in our DFT code, 9 runs (105 to 106 atoms): 149 to 586 s each on 8 vCPUs (AMD EPYC 9755).", "bands that could complete a lower chain, in r²SCAN at the searches' cutoff, in our DFT code, 2 runs (106 atoms): 25 to 37 s each on one H100.", "single points in r²SCAN, then r²SCAN+rVV10, then PBEsol, with the search for lower states, in our DFT code, 5 runs (106 atoms): 108 to 145 s each on 8 vCPUs (AMD EPYC 9755).", "single points in HSE06, then DD-PBE0, with the search for lower states, in our DFT code, 5 runs (106 atoms): 16 to 28 s each on one H100."]}